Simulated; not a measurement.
{"step": "[CH3][N]1[SiH]2[N]([CH3])[C]12[CH3]* → cyclo[C(CH3)(NCH3)N(CH3)SiH]*", "face": "NiSi(010)", "about": "Part of a network of reactions for the thermal atomic layer deposition of NiSi on itself. The slab was cut from the crystal at rev-vdW-DF2's lattice (a = 5.156, b = 3.364, c = 5.600 Å), and is 6.7 Å thick, with its lowest 40% of atoms held and Ni and Si outermost. In rev-vdW-DF2 its surface energy is 16% above that of the lowest face that was tried, (111), at chemical potentials midway between those of the film's equilibria with its two neighbouring solids. In rev-vdW-DF2's tests of this slab with Cl, CO and an adatom, a finer k-mesh than the energies' moved an energy of adsorption by up to 0.01 eV (0.9%), a wider cell (where the site was the same) by 0.05 eV (3.9%), and more held layers by 0.03 eV (2.3%), where the percentages are of those energies' mean size. Large adsorbates in the wide cell also shift the top atoms sideways, by up to 0.5 Å, which those tests don't cover. ", "method": "Plane-wave PAW DFT in our DFT code. rev-vdW-DF2 made the structures and vibrations, from starts that learned potentials proposed, and r²SCAN+rVV10, optB88-vdW and RPBE are single points on those structures. optB88-vdW is close kin to rev-vdW-DF2, so their agreement shows little, and RPBE has no dispersion, so it binds large fragments too weakly. A star marks what is adsorbed. Each fragment is alone in its cell on a clean face, where a film that grows is crowded and rough. Energies are electronic, with no zero-point energy unless they say so. The slab is Ni40Si40, with its lowest 32 atoms held, in a cell of 1.16 nm² by 25 Å, with a dipole correction. Its k-mesh is 2×2 shifted for structures and 3×3 shifted for energies, which are extrapolated from a Gaussian smearing of 0.2 eV. Each energy had a search for lower electronic states. rev-vdW-DF2's also tested for a magnet, and the other methods have spin only where it found one. Wavenumbers are with the slab held still, so by the reduced mass the stretch of a bond to one of its atoms is too low, by up to about half where that atom is much the lighter. Reactants and products are each at their lowest found, and apart, from runs that aren't among those timed here. For a metal complex that any cycle doses, a whole silane, H2, O2, O3 and N2O, that is only among the forms in which it lands from the gas. Free molecules and solids were relaxed in rev-vdW-DF2 too, in cells and meshes of their own, and each method has one cutoff for them and the slab. Atoms count as bonded within 1.22 times the sum of their covalent radii plus 0.1 Å, and hollows of different stacking aren't told apart.", "search": "The learned potential PET-MAD began 18 scans and 40 guesses with the bonds half made, and refined the lowest, which it also tried at 24 other places. Another learned potential climbed from 32 copies of the lowest tops. DFT tried 2 of the lowest paths, and a lower one may exist. Moves between sites and conformers are taken to be faster than the step. One calculator jumped between all these structures, which is the likely cause of any warning on its trajectory's energy.", "known_errors": ["Against 15 barriers of small molecules on Ru, Rh, Ir and NiAl, derived from measurements (three are those of functionals that match molecular beams, one of them RPBE), the mean absolute error was 0.41 eV (46% of the mean size) in rev-vdW-DF2, 0.50 (55%) in r²SCAN+rVV10, 0.35 (39%) in optB88-vdW and 0.16 (18%) in RPBE. On average rev-vdW-DF2 put the 7 from the gas 0.56 eV (77%) too low, the 5 splittings on the surface 0.29 eV (31%) too low and the 3 recombinations 0.28 eV (22%) too high. In rev-vdW-DF2, 29 differences between them of over 0.2 eV (0.87 on average) were 58% off, and 86% had the right sign. So rev-vdW-DF2 missed our pass mark (0.2 eV and 25%, with differences under 50% off and 85% right in sign). RPBE met it. Trends between faces are barely tested. No measured case had a halogen, a precursor or a large ligand, or was on Mo or a silicide.", "A random 162 steps were searched again on PET-MAD alone, about three times as hard and from another seed. In rev-vdW-DF2 its top was over 0.1 eV lower (about 14% of a typical barrier) in 24, and that much higher in 11. Only 10 of the lower ones were converged saddles that lead to the products, and those were at most 0.5 eV lower.", "As a test of the program alone, VASP made r²SCAN+rVV10 single points on the same structures for 1099 steps of smaller fragments without spin. Its barriers differed from our DFT code's by a mean 0.004 eV (0.6% of their mean size), and by at most 0.03."], "outcome": "The top is a saddle that was converged on DFT's forces, with a negative curvature along its mode. DFT relaxations from its two sides gave the structures before and after it. Those could stop at 0.05 eV/Å, so either may be a shelf and no true minimum.", "top_above_the_reactants_eV": {"rev-vdW-DF2": 0.36, "r²SCAN+rVV10": 0.43, "optB88-vdW": 0.35, "RPBE": 0.34, "range": "0.09 eV, 24% of their mean size (0.08 eV without RPBE)"}, "top_above_the_free_molecule_eV": {"rev-vdW-DF2": -2.9, "r²SCAN+rVV10": -3.35, "optB88-vdW": -2.86, "RPBE": -1.19, "range": "2.16 eV, 84% of their mean size (0.49 eV without RPBE)", "signs": "agree"}, "reaction_energy_eV": {"rev-vdW-DF2": 0.43, "r²SCAN+rVV10": 0.4, "optB88-vdW": 0.44, "RPBE": 0.38, "range": "0.06 eV, 15% of their mean size (0.04 eV without RPBE)", "signs": "agree"}, "rates": {"about": "By transition-state theory, at kT/h over the highest in free energy of the top and the two sides, with no tunnelling, diffusion or count of equivalent paths. Where two fragments meet, a constant is per site, and is to be multiplied by both coverages. The adsorbate's atoms vibrate harmonically on a rigid slab, with imaginary modes and those under 50 cm⁻¹ raised to that, which understates the entropy of what is loosely bound.", "°C": [200, 300, 400], "forward": {"rev-vdW-DF2_zero_point_change_to_the_top_eV": -0.02, "rev-vdW-DF2_prefactor_over_the_top_at_300_°C_per_s": "1.7e+13", "log10_rate_constant_per_s": {"rev-vdW-DF2": [8.8, 9.7, 10.3], "r²SCAN+rVV10": [8.9, 9.7, 10.3], "optB88-vdW": [8.7, 9.6, 10.2], "RPBE": [9.4, 10.1, 10.7], "range": [0.7, 0.5, 0.5], "range_without_RPBE": [0.2, 0.1, 0.1]}}, "backward": {"rev-vdW-DF2_zero_point_change_to_the_top_eV": -0.02, "rev-vdW-DF2_prefactor_over_the_top_at_300_°C_per_s": "8.5e+12", "log10_rate_constant_per_s": {"rev-vdW-DF2": [13.0, 13.1, 13.1], "r²SCAN+rVV10": [12.8, 12.8, 12.9], "optB88-vdW": [13.0, 13.1, 13.1], "RPBE": [13.0, 13.1, 13.1], "range": [0.2, 0.3, 0.2], "range_without_RPBE": [0.2, 0.3, 0.2]}}, "from_the_gas": {"about": "Of an ideal gas that is trapped at every collision, and then either leaves or takes this step, on 15 sites a nm².", "collisions_per_site_and_s_at_10_Pa": [7600.0, 6900.0, 6300.0], "log10_chance_per_collision": {"rev-vdW-DF2": [0.0, 0.0, 0.0], "r²SCAN+rVV10": [0.0, 0.0, 0.0], "optB88-vdW": [0.0, 0.0, 0.0], "RPBE": [0.0, 0.0, -0.2], "range": [0.0, 0.0, 0.2], "range_without_RPBE": [0.0, 0.0, 0.0]}}}, "in_rev-vdW-DF2": {"apart": {"[CH3][N]1[SiH]2[N]([CH3])[C]12[CH3]*": "Si to 1 Ni; N to 1 Si; C to 1 Si", "cyclo[C(CH3)(NCH3)N(CH3)SiH]*": "N to 1 Si (×2); Si to 2 Ni"}, "along_the_path": {"before": {"eV_against_the_top_on_the_structures_mesh": -0.18, "parting_Si6–N8_Å": 1.93, "bonded": "Si to 1 Ni and 1 Si; N to 1 Si; C to 1 Si"}, "top": {"eV_against_the_top_on_the_structures_mesh": 0.0, "parting_Si6–N8_Å": 2.37, "bonded": "Si to 2 Ni; N to 1 Si; C to 1 Si"}, "after": {"eV_against_the_top_on_the_structures_mesh": -0.33, "parting_Si6–N8_Å": 3.14, "bonded": "Si to 2 Ni and 1 Si; N to 1 Si; C to 1 Si"}}, "at_the_top": {"bonds_to_the_slab_Å": {"Si6–Ni(s)": [2.22, 2.49], "N8–Si(s)": [1.82], "C13–Si(s)": [2.0]}, "own_bonds_Å": {"C1–N5": 1.45, "N5–Si6": 1.76, "Si6–H7": 1.5, "Si6–N8": 2.37, "N8–C9": 1.47, "N5–C13": 1.46, "N8–C13": 1.5, "C13–C14": 1.53}, "bader_charge_e": -0.76, "bader_charges_e": {"C1": 0.34, "N5": -1.41, "Si6": 1.8, "N8": -1.36, "C9": 0.31, "C13": 0.06, "C14": 0.01}, "work_function_eV": {"clean": 5.01, "with_it": 4.1}, "d_band_centre_of_the_bonded_atoms_when_clean_eV": -1.77, "largest_move_of_a_slab_atom_Å": 0.26, "wavenumbers_cm-1": "155i 67 89 115 149 180 197 227 240 251 266 282 314 332 348 417 460 480 643 683 754 796 880 1015 1041 1062 1076 1088 1099 1155 1191 1206 1345 1387 1400 1413 1417 1427 1436 1446 1450 2068 2839 2905 2927 2935 2973 2994 3002 3006 3009", "structure_Å": "C1 0.00 0.00 2.99; H2 0.77 0.51 2.37; H3 -0.80 0.73 3.18; H4 0.46 -0.27 3.95; N5 -0.55 -1.17 2.33; Si6 -2.15 -1.50 1.68; H7 -3.05 -1.65 2.88; N8 -0.69 -3.36 1.72; C9 -0.85 -4.24 2.88; H10 -1.76 -4.85 2.72; H11 0.00 -4.93 3.00; H12 -0.98 -3.65 3.80; C13 0.30 -2.24 1.84; C14 1.47 -2.56 2.77; H15 2.20 -1.74 2.78; H16 2.00 -3.45 2.40; H17 1.13 -2.74 3.80; Ni(s) -3.23 0.01 0.02; Ni(s) -2.73 -2.39 -0.27; Si(s) -1.16 -3.97 0.07; Si(s) 1.02 -1.67 0.06"}}, "notes": ["Past the top further bonds part, to give SiHN(C(CH3)(NCH3))(CH3)*, so the path doesn't end at the equation's products, and any backward rate follows only from detailed balance.", "In rev-vdW-DF2, optB88-vdW, RPBE the top lies below the reactants or the products, so the barrier is only the rise to the higher of those."], "doubts": ["Some of these results are doubtful; see the notes after them."], "notes_on_the_results": {"doubts": ["[CH3][N]1[SiH]2[N]([CH3])[C]12[CH3]* has a pose 0.10 eV lower in rev-vdW-DF2 that counts as broken, though its Si–C distance is only 2.55 Å, so its energy depends on where a bond is taken to end.", "On PET-MAD the molecule broke as it landed in 22 of 112 tries, so it probably also has a faster way to split than this one."]}, "run_times": ["a search for a fragment's poses with the learned potential PET-MAD (97 atoms): 1,475 s on 16 vCPUs (Intel Xeon).", "a search for a step's saddles with the learned potential PET-MAD (97 atoms): 1,003 s on 16 vCPUs (AMD EPYC).", "rev-vdW-DF2 search for a saddle and its ends in our DFT code, with the learned potential PET-MAD choosing the steps (97 atoms): 1,210 s on 16 vCPUs (AMD EPYC).", "rev-vdW-DF2 relaxation of a slab in our DFT code (80 atoms): 40 s on 16 vCPUs (Intel Xeon).", "rev-vdW-DF2 single point on a slab in our DFT code, with a search for lower electronic states, 3 runs (80 to 97 atoms): 38 to 545 s each on 16 vCPUs (AMD EPYC, Intel Xeon).", "r²SCAN+rVV10 single point on a slab in our DFT code, with a search for lower electronic states, 2 runs (80 to 97 atoms): 410 to 477 s each on 16 vCPUs (Intel Xeon).", "optB88-vdW single point on a slab in our DFT code, with a search for lower electronic states, 2 runs (80 to 97 atoms): 35 to 77 s each on 16 vCPUs (AMD EPYC, Intel Xeon).", "RPBE single point on a slab in our DFT code, with a search for lower electronic states, 2 runs (80 to 97 atoms): 28 to 64 s each on 16 vCPUs (AMD EPYC).", "searches for saddles and their ends with a learned potential, and not DFT (97 atoms): 64 s on one shared H100.", "rev-vdW-DF2 force constants of an adsorbate by finite differences in our DFT code, 3 runs (97 atoms): 587 to 987 s each on 16 vCPUs (AMD EPYC, Intel Xeon)."]}